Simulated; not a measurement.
{"formula": "Li2LaAcSi2", "space_group": "P-3m1", "property": "relaxed structure and formation energy", "method": {"name": "r²SCAN", "program": "dft", "known_error": "On alloys and other crystals with few anions or none in our tests, it missed measured formation enthalpies by 0.05 eV per atom and volumes by 1.5% on average."}, "notes": ["A learned potential took the relaxation's first steps, and DFT finished it. No distortion of lower symmetry was looked for, except any that an order of spins or orbitals brings, so the crystal may be unstable against one.", "The values with spin–orbit coupling rest on a further run, with no atom moved. All the others leave it out.", "The hull is built from a list of measured and predicted phases of these elements, in the same method. Most of those were relaxed by a learned potential and then loosely by DFT, which in a few left the potential's cell as it was.", "The states at the Fermi level are averaged over about 0.1 eV.", "Our list of phases has no other structure of this formula, so none was compared.", "Actinium has no stable isotope, so this crystal is radioactive."], "values": {"formation_energy_eV_per_atom": -0.583, "energy_above_hull_meV_per_atom": 4, "cohesive_energy_eV_per_atom": 3.91, "band_gap_eV": 0.0, "states_at_fermi_level_per_eV_per_atom": 0.1, "unenhanced_sommerfeld_coefficient_mJ_per_K2_per_mol_of_atoms": 0.25, "density_g_per_cm3": 4.93, "volume_Å3_per_atom": 24.49, "magnetic_order": "none", "formation_energy_with_spin_orbit_eV_per_atom": -0.584, "band_gap_with_spin_orbit_eV": 0.0, "states_at_fermi_level_with_spin_orbit_per_eV_per_atom": 0.1, "dimensions_of_bonding": 3, "is_polar": false, "nearest_neighbours_Å": {"Li–Si": 2.65, "Li–La": 3.2, "Ac–Si": 3.4}, "neighbours": {"Li": "3 Si at 2.65 Å, 3 La at 3.20 Å and 3 Ac at 3.46 Å", "La": "6 Li at 3.20 Å, 6 Si at 3.26 Å and 2 Ac at 4.02 Å", "Ac": "6 Si at 3.40 Å, 6 Li at 3.46 Å and 2 La at 4.02 Å", "Si": "3 Li at 2.65 Å, 3 La at 3.26 Å and 3 Ac at 3.40 Å"}, "lowest_mixture_of_other_formulas": [{"formula": "LiAcSi", "space_group": "P6_3/mmc", "share_of_atoms": 0.5, "formation_energy_eV_per_atom": -0.556, "structure_is_by_analogy": true}, {"formula": "LiLaSi", "space_group": "P-62m", "share_of_atoms": 0.5, "formation_energy_eV_per_atom": -0.617, "structure_is_by_analogy": true}], "energy_above_that_mixture_meV_per_atom": 4}, "structure": {"cell": {"a": 4.592, "c": 8.048}, "sites": [["Li", "2d", "1/3", "2/3", 0.2232], ["La", "1a", 0, 0, 0], ["Ac", "1b", 0, 0, 0.5], ["Si", "2d", "1/3", "2/3", 0.7636]], "relaxed_in": "r²SCAN", "before_relaxation": {"source": "a calculated one from the Alexandria database", "space_group": "P-3m1", "cell": {"a": 4.591, "c": 7.968}, "sites": [["Li", "2d", "1/3", "2/3", 0.2217], ["La", "1a", 0, 0, 0], ["Ac", "1b", 0, 0, 0.5], ["Si", "2d", "1/3", "2/3", 0.7652]]}}, "notes_on_the_results": {"notes": ["The formation energy is relative to bcc Li, double hcp La, fcc Ac and diamond Si.", "The relaxed crystal is itself among the listed phases, one from Alexandria.", "No lower state came from starting with parallel spins.", "It has no gap, as the valence and conduction bands overlap, by at least 0.42 eV.", "With spin–orbit coupling it has no gap, as the valence and conduction bands overlap by at least 0.44 eV. Without it there is none, as they overlap by at least 0.42 eV. The two overlaps come from different k-points, so a change in them needn't all be the coupling's."]}, "run_times": {"relaxation_and_ground_state": ["The learned potential PET-MAD, first guess at the structure, which DFT may not use (6 atoms): 16 s on 4 vCPUs (AMD EPYC).", "r²SCAN single point, 5 runs (6 atoms): from 9 s (288 k-points, light settings) to 29 s (288 k-points, spin-polarised, light settings) on 4 vCPUs (Intel Xeon), summing to 95 s.", "r²SCAN relaxation (6 atoms, 320 k-points, 7 steps): 64 s on 4 vCPUs (Intel Xeon).", "r²SCAN single point with band energies, 2 runs (6 atoms, 375 k-points): 7 s (bands at 11 k-points) and 23 s (bands at 178 k-points) on 4 vCPUs (Intel Xeon).", "r²SCAN single point with band energies (6 atoms, 375 k-points, bands at 628 k-points): 19 s on 16 vCPUs (Intel Xeon).", "r²SCAN single point with density of states (6 atoms, 196 k-points, 1,568-point k-mesh for the density of states): 26 s on 4 vCPUs (Intel Xeon).", "r²SCAN+SOC single point with density of states (6 atoms, 196 k-points, 1,568-point k-mesh for the density of states): 29 s on 16 vCPUs (Intel Xeon).", "r²SCAN+SOC single point with band energies (6 atoms, 196 k-points, bands at 9 k-points): 64 s on 4 vCPUs (Intel Xeon).", "Together these used 32 vCPU-minutes."]}}